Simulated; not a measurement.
{"formula": "Cd(BH4)2", "space_group": "P4_2nm", "property": "piezoelectric response", "method": {"name": "r²SCAN, from the Berry phases and stresses of strained cells, the Born charges and the vibrations at Γ, at 0 K", "program": "dft", "known_error": "In our tests of r²SCAN on three crystals like wurtzite, d₃₃ was 2 to 20% from the measured one, and a soft crystal's coefficients, or those whose electrons' and atoms' parts largely cancel, can be much further off."}, "notes": ["The remaining notes are on the crystal's structure and ground state.", "The gap in r²SCAN is typically 20 to 30% too narrow, by our tests."], "values": {"largest_longitudinal_e_C_per_m2": null, "largest_longitudinal_d_pC_per_N": null, "largest_shear_d_pC_per_N": null, "size_of_hydrostatic_d_pC_per_N": null, "largest_longitudinal_g_mV_m_per_N": null, "largest_thickness_coupling_k2_percent": null, "largest_shear_thickness_coupling_k2_percent": null, "largest_clamped_film_e31f_C_per_m2": null, "largest_harvesting_figure_GPa": null, "e_C_per_m2": null, "d_pC_per_N": null}, "structure": {"cell": {"a": 6.014, "c": 5.771}, "sites": [["Cd", "2a", 0, 0, 0], ["B", "4c", 0.2291, 0.2291, 0.2683], ["H", "4c", 0.2042, 0.2042, 0.4733], ["H", "4c", 0.3669, 0.3669, 0.2016], ["H", "8d", 0.054, 0.3017, 0.1892]], "relaxed_in": "r²SCAN", "starting_structure": "a calculated one from the Materials Project"}, "ground_state": {"method": "r²SCAN", "program": "dft", "energy_above_hull_meV_per_atom": 34, "magnetic_order": "none"}, "notes_on_the_results": {"notes": ["No reliable coefficients were found. A vibration at Γ is imaginary, at 163i cm⁻¹, so in r²SCAN the crystal would distort, unless zero-point motion or heat holds it. The response to a strain is given only at a minimum. That vibration's kinetic energy is 94% H. Moving the atoms along the vibration at 163i cm⁻¹ would lower the space group to P4_2."]}, "run_times": {"this_property": ["r²SCAN DFPT Γ-point phonons, permittivity and Born charges with their ground state (22 atoms, 48 k-points, further k-points of its own for the field's response): 46 s on 16 vCPUs (Intel Xeon)."]}}